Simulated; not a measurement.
{"formula": "MgNiSi2O6", "space_group": "Pbca", "property": "Bader charges", "method": {"name": "r²SCAN+U (U = 2.4 eV on Ni), with Bader's analysis of the density", "program": "our DFT code", "known_error": "In our tests on over 100 crystals, our DFT code's and VASP's mean charges of an element differed by 0.01 e in the median, and by about 0.3 e at most, in perchlorates, where our DFT code's match a calculation with all the electrons."}, "notes": ["Sites are numbered by element in the order of the structure's list, and are given only where an element's atoms differ by 0.05 e or more.", "A Bader charge is not an oxidation state: in a salt it's usually smaller, and in an alloy it also counts how the atoms share the space.", "Our own script averages the atoms' charges, and gives any maximum of the density on a bond between two like atoms of a non-metal or metalloid to those atoms.", "The remaining notes are on the crystal's structure and ground state.", "In our tests on oxides of divalent Mn or Ni, the gap in r²SCAN with a U was mostly too narrow, by up to 1.8 eV.", "r²SCAN+U can choose the wrong magnetic order, or give one to a crystal that really has none."], "caution": "The crystal's structure or ground state is in some doubt; see the notes after the results.", "values": {"mean_charges_e": {"Mg": 1.77, "Ni": 1.37, "Si": 3.32, "O": -1.63}, "charges_of_unlike_sites_e": {"O1": -1.63, "O2": -1.59, "O3": -1.68, "O4": -1.67, "O5": -1.59, "O6": -1.63}, "mean_basin_volumes_Å3": {"Mg": 4.5, "Ni": 9.7, "Si": 2.8, "O": 14.0}}, "structure": {"cell": {"a": 5.169, "b": 18.217, "c": 8.807}, "sites": [["Mg", "8c", 0.1343, 0.1234, 0.1539], ["Ni", "8c", 0.1448, 0.1233, 0.5095], ["Si", "8c", 0.052, 0.7282, 0.658], ["Si", "8c", 0.2071, 0.0273, 0.8368], ["O", "8c", 0.0347, 0.6832, 0.1597], ["O", "8c", 0.0443, 0.6891, 0.4958], ["O", "8c", 0.0987, 0.553, 0.6948], ["O", "8c", 0.1675, 0.1972, 0.7233], ["O", "8c", 0.1858, 0.5669, 0.9852], ["O", "8c", 0.2023, 0.562, 0.338]], "relaxed_in": "r²SCAN+U (U = 2.4 eV on Ni)", "starting_structure": "a calculated one from the Materials Project"}, "ground_state": {"method": "r²SCAN+U", "program": "our DFT code", "energy_above_hull_meV_per_atom": 12, "magnetic_order": "antiferromagnetic", "kind_of_order_is_decided_in_this_method": false}, "notes_on_the_results": {"notes": ["The remaining notes are on the crystal's structure and ground state.", "The magnetic order is undecided, since the lowest states are too close to rank with confidence.", "The gap depends on the order: in r²SCAN+U and on the same k-points, another state, with a net moment of 0.5 μB per formula unit, has a gap that is 0.13 eV narrower."]}, "run_times": {"this_property": ["Our DFT code, r²SCAN+U single point with Bader charges (80 atoms, 60 k-points, spin-polarised): 11 min on 16 vCPUs (Intel Xeon)."]}}